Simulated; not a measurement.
{"formula": "Cs2CaPuI6", "space_group": "Fm-3m", "property": "magnetic ordering temperature, exchange couplings and magnons", "method": {"name": "r²SCAN+U (U = 1 eV on Pu) fit to collinear orders' energies, with a classical Monte Carlo", "program": "The DFT code and UppASD 6.0.2", "known_error": "Our tests had too few crystals with such spins to give its error."}, "notes": ["These values belong to the calculated collinear order, which may well not be the real one, and another order would have others.", "The couplings are from the energies of collinear orders, with the relaxed crystal held. 8 runs were made, in cells of up to 40 atoms. The k-meshes have 12 to 36 points.", "The Curie–Weiss temperature is much rougher than an ordering temperature, and can have the wrong sign where couplings compete.", "With the same couplings, quantum spins S would have mean-field and Curie–Weiss temperatures (S + 1)/S times as large as these classical ones.", "With a U the couplings and magnons may still be too strong. Classical spins order too low, which can hide that in the temperature.", "The remaining notes are on the crystal's structure and ground state.", "In our tests, r²SCAN+U put plutonium's dihalides, Pu₂Cl₅ and Pu₂Br₅ 40 to 110 meV per atom below mixtures of the metal and the trihalide. That is doubtful, since a study of the phase diagram of Pu and PuCl₃ found no lower chloride (Los Alamos report LADC-5728).", "The ground state's two gaps alone don't show whether spin–orbit coupling has inverted the bands.", "With spin–orbit coupling a gap in r²SCAN+U is usually too narrow, unless the bands are inverted, so it needn't be nearer the real one than the gap without.", "r²SCAN+U can choose the wrong magnetic order, or give one to a crystal that really has none."], "caution": "The crystal's structure or ground state is in some doubt; see the notes after the results.", "structure": {"cell": {"a": 12.545}, "sites": [["Cs", "8c", 0.25, 0.25, 0.25], ["Ca", "4a", 0, 0, 0], ["Pu", "4b", 0.5, 0.5, 0.5], ["I", "24e", 0.2461, 0, 0]], "relaxed_in": "r²SCAN+U (U = 1 eV on Pu)", "starting_structure": "a calculated one from the Alexandria database"}, "values": {"curie_temperature_K": null}, "ground_state": {"method": "r²SCAN+U", "program": "dft", "energy_above_hull_meV_per_atom": 24, "magnetic_order": "ferromagnetic", "kind_of_order_is_decided_in_this_method": false}, "notes_on_the_results": {"notes": ["Because of the f moments of Pu, none of the figures below is given as a value.", "They are fitted to E = −Σ J e·e over pairs of unit vectors, so a positive J favours parallel spins. There is 1 coupling, out to 8.9 Å, which takes in those of longer bonds. The fit misses the energies by 0.05 meV per spin, where those energies span 1.1 meV per spin. So large a misfit could hide weak couplings that matter, so the results are rough. The spins are Pu 6.0 μB, by the orders' net moments. Spin–orbit coupling is left out, and the functional describes the f moments of Pu badly, so what follows may be far from the truth.", "The chief couplings in meV, each with the first atom's number of such neighbours: Pu–Pu +0.13 (12 at 8.87 Å).", "All of one atom's couplings add up to: Pu +1.59 meV.", "In the model this order is stable against every small turn, so no spiral, canting or other order lies lower.", "In a classical Monte Carlo (UppASD) it orders at 4.9 K, against 6.1 K in mean field. The order's stiffness depends on distant couplings, which stand in for all longer ones, so the Monte Carlo's figure is rough. The Curie–Weiss temperature is +6.1 K for these classical spins.", "Magnons, by UppASD's linear spin-wave theory without anisotropy: their band is 0.70 meV wide, and the stiffness D of ħω = Dq² is 6.9 meV Å². That is an exchange stiffness A of 0.03 pJ/m. But the long waves depend too much on distant couplings for that to be given as a value.", "The remaining notes are on the crystal's structure and ground state.", "The ground state's moments on plutonium are the spins alone, without the orbital moments that spin–orbit coupling brings. The real moments on plutonium, and their order, may be quite different, or they may vanish.", "The magnetic order is undecided, since the lowest states are too close to rank with confidence. The spins lie 8.9 Å or more apart and hardly couple, so they would be paramagnetic at all but the lowest temperatures.", "The gap depends on the order: in r²SCAN+U and on the same k-points, another state, with opposed spins and no net moment, has a gap that is 0.13 eV wider."]}, "run_times": {"this_property": ["r²SCAN+U single point, 8 runs (spin-polarised): from 45 s (20 atoms, 25 k-points) to 4.1 min (40 atoms, 16 k-points) on 16 vCPUs (Intel Xeon), summing to 17 min.", "UppASD, classical Heisenberg Monte Carlo temperature scan with the model's ground state and spin waves (1 spin and 6 couplings per cell, supercells of some thousands of spins): 21 s on 16 vCPUs (AMD EPYC).", "Together these used 4.7 vCPU-hours."]}}